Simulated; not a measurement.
{"formula": "CdGeAsP", "space_group": "I2_12_12_1", "property": "Seebeck coefficient against doping and temperature", "of": {"carriers": "holes"}, "method": {"name": "Boltzmann equation at a constant relaxation time, on HSE06's bands with spin–orbit coupling, as our own script fitted them to its levels and r²SCAN's", "program": "The DFT code and BoltzTraP2 26.3.1", "known_error": "In our tests on 16 doped crystals with gaps under 1 eV in r²SCAN, it missed 66 measured coefficients by 20 μV/K in the median, and nine in ten by under 70."}, "notes": ["BoltzTraP2 interpolated the bands from 268 k-points that symmetry leaves distinct, and misses further points near the edges by about 1 meV.", "Each mass is that of one parabolic band with as many holes and the same conductivity or Seebeck coefficient.", "The values without an axis are for grains of all orientations side by side.", "While one sign of carrier conducts, the coefficient depends on how the relaxation time changes with energy, and not on its length. The second set of values has scattering in proportion to the density of states, which in doped crystals missed measurements by more, nearly always falling short, and sometimes had the wrong sign.", "Doping only moves the Fermi level in the static crystal's bands, which is crude at 10²¹ per cm³. Phonon drag and polarons are left out, and whether the crystal can be so doped or so heated isn't calculated."], "caution": "Some of these results are doubtful; see the notes after them.", "values": {"net_doping_per_cm3": [1e+18, 1e+19, 1e+20, 1e+21], "seebeck_coefficient_microvolt_per_K": {"300 K": [373, 206, 104, 43], "600 K": [539, 348, 189, 83], "900 K": [630, 435, 254, 116]}, "seebeck_coefficient_with_scattering_by_density_of_states_microvolt_per_K": {"300 K": [258, 93, 31, 9], "600 K": [397, 209, 76, 18], "900 K": [453, 293, 127, 31]}, "seebeck_coefficient_by_axis_microvolt_per_K": {"a": {"300 K": [403, 230, 106, 41], "600 K": [550, 356, 187, 80], "900 K": [630, 436, 251, 114]}, "b": {"300 K": [407, 231, 107, 47], "600 K": [555, 361, 194, 88], "900 K": [640, 445, 261, 122]}, "c": {"300 K": [340, 176, 101, 42], "600 K": [517, 329, 186, 81], "900 K": [620, 427, 251, 114]}}, "conductivity_over_relaxation_time_1e18_per_ohm_m_s": {"300 K": [0.088, 0.78, 6.2, 45], "600 K": [0.065, 0.64, 5.7, 43], "900 K": [0.054, 0.54, 5.1, 40]}, "conductivity_over_relaxation_time_by_axis_1e18_per_ohm_m_s": {"a": {"300 K": [0.074, 0.72, 6.7, 44], "600 K": [0.065, 0.65, 6.0, 43], "900 K": [0.056, 0.55, 5.3, 40]}, "b": {"300 K": [0.061, 0.6, 5.6, 42], "600 K": [0.055, 0.55, 5.1, 41], "900 K": [0.049, 0.48, 4.6, 38]}, "c": {"300 K": [0.13, 1.0, 6.2, 48], "600 K": [0.076, 0.72, 6.0, 46], "900 K": [0.059, 0.58, 5.4, 42]}}, "undoped_seebeck_coefficient_microvolt_per_K": {"600 K": -595, "900 K": -397}, "undoped_seebeck_coefficient_with_scattering_by_density_of_states_microvolt_per_K": {"600 K": -897, "900 K": -596}, "undoped_seebeck_coefficient_by_axis_microvolt_per_K": {"a": {"600 K": -589, "900 K": -389}, "b": {"600 K": -626, "900 K": -408}, "c": {"600 K": -573, "900 K": -395}}, "undoped_conductivity_over_relaxation_time_1e18_per_ohm_m_s": {"600 K": 7.3e-05, "900 K": 0.0049}, "undoped_conductivity_over_relaxation_time_by_axis_1e18_per_ohm_m_s": {"a": {"600 K": 7.2e-05, "900 K": 0.0048}, "b": {"600 K": 6.6e-05, "900 K": 0.0045}, "c": {"600 K": 8e-05, "900 K": 0.0053}}, "undoped_carriers_of_each_sign_per_cm3": {"600 K": 200000000000000.0, "900 K": 1.6e+16}, "fermi_level_below_the_valence_band_top_eV": {"300 K": [-0.04, 0.03, 0.14, 0.36], "600 K": [-0.16, -0.04, 0.1, 0.34], "900 K": [-0.33, -0.15, 0.05, 0.32]}, "conductivity_mass_in_electron_masses": {"300 K": [0.32, 0.36, 0.46, 0.63], "600 K": [0.43, 0.44, 0.49, 0.65], "900 K": [0.52, 0.52, 0.55, 0.71]}, "seebeck_mass_in_electron_masses": {"300 K": [0.39, 0.47, 0.82, 1.4], "600 K": [0.71, 0.74, 0.94, 1.4], "900 K": [0.97, 0.99, 1.1, 1.4]}, "highest_power_factor_over_relaxation_time_1e10_W_per_m_K2_s": {"300 K": 8.4, "600 K": 30, "900 K": 54}, "doping_at_that_power_factor_per_cm3": {"300 K": 1e+21, "600 K": 1e+21, "900 K": 9e+20}, "seebeck_coefficient_at_that_power_factor_microvolt_per_K": {"300 K": 43, "600 K": 84, "900 K": 122}, "with_a_coefficient_of_at_least_100_microvolt_per_K": {"highest_power_factor_over_relaxation_time_1e10_W_per_m_K2_s": {"300 K": 6.9, "600 K": 29}, "doping_at_that_power_factor_per_cm3": {"300 K": 1e+20, "600 K": 6e+20}, "seebeck_coefficient_at_that_power_factor_microvolt_per_K": {"300 K": 100, "600 K": 101}}, "gap_of_these_bands_eV": 1.07}, "structure": {"cell": {"a": 5.821, "b": 5.907, "c": 11.077}, "sites": [["Cd", "4c", 0, 0.25, 0.1162], ["Ge", "4c", 0, 0.25, 0.622], ["As", "4a", 0.2748, 0, 0.25], ["P", "4b", 0.25, 0.5369, 0]], "relaxed_in": "r²SCAN", "starting_structure": "a calculated one from the Materials Project"}, "ground_state": {"method": "r²SCAN", "program": "dft", "energy_above_hull_meV_per_atom": 6, "magnetic_order": "none"}, "notes_on_the_results": {"notes": ["The bands are r²SCAN's, corrected by a fit to HSE06's own levels at 47 k-points. Near the edges the fit misses a point that is left out of it by about 2 meV, on average.", "The bands have a gap of 1.07 eV, against a gap of 0.65 eV in r²SCAN with spin–orbit coupling.", "Within 0.3 eV of their top, the valence bands have maxima at Γ (one valley) and at Γ (one valley, 0.15 eV lower).", "The undoped values hang on the gap, and the coefficient above all on the assumption that electrons and holes have the same relaxation time. At 600 and 900 K they hold only for a perfect crystal, since a real one's defects can outnumber so few carriers. At 600 K the coefficient can be tens of μV/K off, since the sums count no state over 18 kT from the Fermi level. At 300 K the gap is too wide for the sums to give them.", "The highest power factor is sought among the dopings of 10¹⁷ to 10²¹ per cm³ that give the coefficient the carriers' own sign, and leave the Fermi level within 0.5 eV of the gap. At 300 K it is still rising at one of those limits. At 300 and 600 K its coefficient is under 100 μV/K in size, so the carriers' own conduction of heat would leave a poor thermoelectric.", "The remaining notes are on the crystal's structure and ground state.", "At its size, the gap in r²SCAN is typically 20 to 40% too narrow, by our tests, and can be under half the real one."]}, "run_times": {"this_property": ["r²SCAN+SOC single point with band energies, 7 runs (8 atoms, 96 k-points): from 13 s (bands at 6 k-points) to 42 s (bands at 106 k-points) on 16 vCPUs (AMD EPYC), summing to 2.5 min.", "Gaussian-process model of a hybrid's correction to the bands, 3 runs: 2 s each on 4 vCPUs (Intel Xeon), summing to 6 s.", "HSE06+SOC single point with band energies, 2 runs (8 atoms, 16 k-points, light settings): 3.4 min (bands at 18 k-points) and 4.2 min (bands at 23 k-points) on 16 vCPUs (AMD EPYC).", "BoltzTraP2, band interpolation and Boltzmann transport (8 atoms, 12 bands, 268 irreducible k-points): 17 s on 4 vCPUs (Intel Xeon).", "BoltzTraP2, band interpolation and search for valleys (8 atoms, 12 bands, 268 irreducible k-points): 12 s on 4 vCPUs (Intel Xeon).", "Together these used 2.7 vCPU-hours."]}}